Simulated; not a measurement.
{"formula": "RbFeMo2O8", "space_group": "P-3m1", "property": "relaxed structure and ground state", "method": {"name": "LDA", "program": "dft", "in_general": "The crystal is relaxed with density functional theory in a plane-wave PAW code, using LDA, the local density approximation, with spin. DFT starts from a learned potential's guess (PET-MAD or PET-OMat) where that lies near the starting structure, and from the starting structure too where the guess goes far. A few collinear magnetic orders are tried wherever a moment survives, and the relaxation keeps the starting symmetry unless such an order lowers it. All this is at 0 K, for perfectly ordered crystals, without zero-point energy, spin–orbit coupling, a Hubbard U or long-range dispersion forces.", "caveats": ["The ground state's runs didn't search the filling of the open d or f shell, so a state of lower energy, perhaps with a gap, may have been missed.", "Its PAW files were made for PBE, and in tests two programs' LDA formation energies typically differed by 0.01 eV per atom, and by 0.02 in oxides."]}, "notes": ["The Fe ions lie on a symmetry axis with their d level partly filled, and no run started from a Jahn–Teller distortion that alternates from ion to ion. So LDA could have missed a gap that needs such a distortion, or an order of the orbitals or charges."], "caution": "Some of these results are doubtful; see the notes after them.", "values": {"volume_Å3_per_atom": 15.42, "density_g_per_cm3": 4.14, "formation_energy_eV_per_atom": -2.074, "band_gap_eV": 0.0, "magnetic_order": "ferromagnetic", "net_spin_moment_μB_per_formula_unit": 1.0, "largest_atomic_spin_moment_μB": 0.81}, "structure": {"cell": {"a": 5.492, "c": 7.082}, "sites": [["Rb", "1a", 0, 0, 0], ["Fe", "1b", 0, 0, 0.5], ["Mo", "2d", "1/3", "2/3", 0.2713], ["O", "2d", "1/3", "2/3", 0.028], ["O", "6i", 0.1564, 0.8436, 0.3495]], "relaxed_in": "LDA", "starting_structure": "a calculated one from the Materials Project", "before_relaxation": {"space_group": "P-3m1", "cell": {"a": 5.788, "c": 7.877}, "sites": [["Rb", "1a", 0, 0, 0], ["Fe", "1b", 0, 0, 0.5], ["Mo", "2d", "1/3", "2/3", 0.2791], ["O", "2d", "1/3", "2/3", 0.0568], ["O", "6i", 0.1614, 0.8386, 0.3486]]}}, "notes_on_the_results": {"notes": ["Relaxed RbFeMo₂O₈: space group P-3m1, 12 atoms in the primitive cell, 15.42 Å³ per atom, 4.14 g/cm³", "Neighbours: Rb has 12 O (6 at 2.89 and 6 at 3.18 Å). Fe has 6 O at 1.83 Å [FeO₆ octahedron]. Mo has 4 O (1 at 1.72 and 3 at 1.77 Å) [MoO₄ tetrahedron]. O1 has 1 Mo at 1.72 Å and 3 Rb at 3.18 Å. O2 has 1 Mo at 1.77 Å, 1 Fe at 1.83 Å (Mo–O–Fe 163°) and 1 Rb at 2.89 Å. The shortest Rb–Fe distance is 3.54 Å, Fe–Mo 3.56 Å and Rb–Mo 3.71 Å.", "Formation energy: −2.074 eV per atom, from bcc Rb (space group Im-3m), hcp Fe (space group P6_3/mmc; LDA puts this form 160 meV per atom lower than bcc Fe), bcc Mo (space group Im-3m) and O₂ molecules.", "Magnetism: undecided, since the lowest states are too close to rank with confidence. One has opposed spins and no net moment, and the results here are for another, which is ferromagnetic, with a net moment of 1.00 μB per formula unit (μ₀M = 0.063 T). The moments within atomic spheres, whose radii are about 0.4 of each atom's shortest bond and so grow with it, are Fe 0.81 μB.", "This is the lowest state found from 14 collinear starts. On one structure close to the final one, rougher runs with fewer k-points give the states these energies in meV per Fe, by the share of Fe–Fe pairs that are opposed: parallel, 0; none at 5.49 Å and all at 7.08 Å, +1.0; 2/3 at 5.49 Å and none at 7.08 Å, +63; 2/3 at 5.49 Å and all at 7.08 Å, +63. With each relaxed and with the full k-points, the best other state lies 0.9 meV per Fe higher.", "One state with high spins, which needn't be the lowest such, was run with the full k-points, and lies 25 meV per atom higher, with 16.30 Å³ per atom and moments of up to 3.67 μB within atomic spheres.", "Band gap (LDA): none, so it is a metal. Its Fermi level lies about 0.2 eV below a gap of about 0.7 eV, with 1 hole between them for every 12 atoms. The density of states at the Fermi level, averaged over about 0.1 eV, is 0.51 per eV per atom. Its spin polarisation is 100%, in favour of the minority spin. It is a half-metal: the majority spin has a gap of 1.52 eV, with the Fermi level 0.53 eV above the gap's lower edge."]}, "run_times": {"this_calculation": ["LDA single point, 23 runs: from 5 s (12 atoms, 48 k-points, spin-polarised) to 92 s (24 atoms, 243 k-points, spin-polarised) on 4 vCPUs, summing to 8.9 min.", "LDA single point, 3 runs (24 atoms, spin-polarised): from 7 s to 10 s (both of those: 72 k-points, light settings) on 16 vCPUs (AMD EPYC), summing to 26 s.", "LDA relaxation, 5 runs: from 4 s (12 atoms, 288 k-points, 2 steps) to 15 s (24 atoms, 45 k-points, spin-polarised, 8 steps) on 16 vCPUs, summing to 45 s.", "LDA relaxation, 4 runs (12 atoms): from 13 s (100 k-points, 7 steps) to 3.1 min (192 k-points, spin-polarised, 7 steps) on 4 vCPUs, summing to 5.7 min.", "LDA single point with band energies, 2 runs (12 atoms, 486 k-points, spin-polarised): 42 s (bands at 131 k-points) and 55 s (bands at 28 k-points) on 4 vCPUs (Intel Xeon).", "Together these used 84 vCPU-minutes."]}}